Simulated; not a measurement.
{"formula": "Re2O7", "space_group": "P2_12_12_1", "property": "relaxed structure and ground state", "method": {"name": "B3LYP", "program": "dft", "in_general": "The crystal is relaxed with density functional theory in a plane-wave PAW code, using B3LYP, a hybrid functional that was fitted to molecules, with a fifth of exact exchange, with spin. DFT starts from a learned potential's guess (PET-MAD or PET-OMat) where that lies near the starting structure, and from the starting structure too where the guess goes far. A few collinear magnetic orders are tried wherever a moment survives, and the relaxation keeps the starting symmetry unless such an order lowers it. All this is at 0 K, for perfectly ordered crystals, without zero-point energy, spin–orbit coupling, a Hubbard U or long-range dispersion forces. Here r²SCAN relaxes each crystal first and searches its magnetic orders. B3LYP then relaxes it again on a coarser k-mesh, and its energy is corrected to the usual mesh by the change that r²SCAN shows between the two. In HSE06, where we tested it, that leaves an error of about 2 meV per atom in an insulator, and up to 20 in a metal. Where both functionals give a crystal no moments and a gap of over 0.15 eV, and r²SCAN shows that the coarser mesh displaces its structure, that is corrected in the same way."}, "caution": "Some of these results are doubtful; see the notes after them.", "structure": {"cell": {"a": 5.615, "b": 13.121, "c": 16.867}, "sites": [["Re", "4a", 0.0461, 0.2341, 0.1508], ["Re", "4a", 0.046, 0.4625, 0.85], ["Re", "4a", 0.183, 0.0229, 0.8569], ["Re", "4a", 0.1878, 0.7934, 0.1428], ["O", "4a", -0.0163, 0.2585, 0.2731], ["O", "4a", -0.0145, 0.4877, 0.7278], ["O", "4a", -0.0101, 0.2152, 0.0537], ["O", "4a", -0.0122, 0.442, 0.9469], ["O", "4a", 0.034, 0.7717, 0.0584], ["O", "4a", 0.0251, 1.0028, 0.9407], ["O", "4a", 0.062, 0.2784, 0.641], ["O", "4a", 0.0685, 0.0499, 0.3606], ["O", "4a", 0.2257, 0.077, 0.6494], ["O", "4a", 0.2272, 0.8481, 0.3495], ["O", "4a", 0.251, 0.4423, 0.3525], ["O", "4a", 0.2741, 0.6431, 0.326], ["O", "4a", 0.2742, 0.8718, 0.6743], ["O", "4a", 0.2487, 0.3296, 0.1497]], "relaxed_in": "B3LYP", "starting_structure": "a measured one from the Crystallography Open Database", "before_relaxation": {"space_group": "P2_12_12_1", "cell": {"a": 5.448, "b": 12.508, "c": 15.196}, "sites": [["Re", "4a", 0.0629, 0.2326, 0.1363], ["Re", "4a", 0.0656, 0.4749, 0.8697], ["Re", "4a", 0.1745, 0.0262, 0.8573], ["Re", "4a", 0.192, 0.7803, 0.1365], ["O", "4a", 0.011, 0.2522, 0.2725], ["O", "4a", 0.013, 0.5006, 0.7349], ["O", "4a", 0.017, 0.2157, 0.0273], ["O", "4a", 0.019, 0.4482, 0.9747], ["O", "4a", 0.033, 0.7372, 0.0437], ["O", "4a", 0.037, 0.9853, 0.9504], ["O", "4a", 0.042, 0.2904, 0.65], ["O", "4a", 0.079, 0.052, 0.3421], ["O", "4a", 0.217, 0.0837, 0.6313], ["O", "4a", 0.231, 0.8386, 0.3622], ["O", "4a", 0.234, 0.4191, 0.3822], ["O", "4a", 0.238, 0.6261, 0.3375], ["O", "4a", 0.245, 0.8753, 0.6628], ["O", "4a", 0.25, 0.3394, 0.1359]]}}, "values": {"volume_Å3_per_atom": 17.26, "density_g_per_cm3": 5.18, "formation_energy_eV_per_atom": -1.65, "band_gap_eV": 4.61, "least_direct_gap_eV": 4.61, "magnetic_order": "none"}, "measured": ["Measured at an unlisted temperature: a = 5.448 Å, b = 12.508 Å and c = 15.196 Å (Krebs et al., Inorganic Chemistry 8, 436, 1969; COD 4343785). The relaxed volume is 20.0% larger. In the measured cell, the relaxed fractional coordinates put the farthest atom 0.54 Å from its measured place."], "notes_on_the_results": {"notes": ["Relaxed Re₂O₇: space group P2_12_12_1, 72 atoms in the primitive cell, 17.26 Å³ per atom, 5.18 g/cm³", "Neighbours: Re1 and Re2 have 6 O (3 at 1.69 to 1.76 and 3 at 2.11 to 2.20 Å) [ReO₆ octahedron, uneven bonds, angles 77 to 103°]. Re3 and Re4 have 4 O at 1.69 to 1.78 Å [ReO₄ tetrahedron]. O1, O2, O9, O10, O12 and O13 have 2 Re (1 at 1.76 to 1.78 and 1 at 2.11 to 2.20 Å) (149 to 156° apart). O3, O4, O5, O6, O7, O8, O11 and O14 have 1 Re at 1.69 Å. The shortest Re–Re distance is 3.78 Å.", "The strongest bonds, judged by their lengths, form layers, and the shortest contact between those is O–O at 3.30 Å.", "Formation energy: −1.650 eV per atom, from hcp Re (space group P6_3/mmc) and O₂ molecules.", "Magnetism: no moments.", "r²SCAN had relaxed the crystal to 14.70 Å³ per atom.", "Band gap (B3LYP): 4.61 eV, direct, at Γ. On this structure r²SCAN's gap is 3.24 eV, and direct."], "on_the_method": {"caveats": ["Its layers, chains or molecules are all but unbound in this functional, so its volume probably depends on where the relaxation stopped."]}}, "run_times": {"this_calculation": ["The learned potential PET-MAD, first guess at the structure, which DFT may not use (72 atoms): 17 s on 4 vCPUs (Intel Xeon).", "r²SCAN single point, 2 runs (72 atoms): 43 s (12 k-points, spin-polarised) and 43 s (40 k-points) on 16 vCPUs (AMD EPYC).", "r²SCAN single point (72 atoms, 4 k-points): 24 s on 4 vCPUs (AMD EPYC).", "r²SCAN relaxation, 2 runs (72 atoms): 45 s (40 k-points, 2 steps) and 75 s (12 k-points, 9 steps) on 16 vCPUs (AMD EPYC).", "B3LYP relaxation, 2 runs (72 atoms, 4 k-points): 2.0 min (2 steps) and 4.7 min (10 steps) on 32 vCPUs.", "r²SCAN single point with band energies, 2 runs (72 atoms, 8 k-points): 21 s (bands at 4 k-points) and 50 s (bands at 26 k-points) on 16 vCPUs (AMD EPYC).", "B3LYP single point (72 atoms, 4 k-points): 95 s on 32 vCPUs (Intel Xeon).", "Together these used 5.7 vCPU-hours."]}}